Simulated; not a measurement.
{"material": "amorphous In₈₅Sn₁₀Ga₅ oxide", "family": "amorphous oxide semiconductors", "design": {"base": "In", "second": "Sn", "second_percent": 10, "third": "Ga", "third_percent": 5, "fourth": null, "fourth_percent": 0}, "nominal_atomic_percent": {"Ga": 1.96, "In": 33.33, "O": 60.78, "Sn": 3.92}, "method": "One cell of this glass, which learned potentials quenched from the melt and DFT then relaxed. One cell's values scatter about the glass's. Springs kept the hot anions from pairing. So fast a quench leaves more disorder than a real glass has, and the composition may really crystallise or unmix. VASP then calculated the cells in r²SCAN+rVV10 at one k-point, without spin. A cell counts as relaxed if no force is over 0.15 eV/Å. A learned potential proposes how the ions follow a strain or a field, and directions in which it slides are pinned. That can leave one cell's modulus a fifth too high. The moduli are Voigt's averages, an upper bound. Neighbours are counted within 1.32 times the cation's usual distance to its three nearest anions, and their means are over the cations. The mean bond length averages each kind of bond's median. The formation energy is from the elements' crystals and molecules, whose runs had their own cutoff and k-meshes, with no correction. The electrons' responses are plain r²SCAN's. ε∞ is from our DFT code, by perturbation theory on a 3×3×3 mesh, with the cells as VASP had relaxed them. The ions' part of κ is VASP's, with Born charges from a finite field at one k-point. The spectrum is VASP's, of independent electrons on a 3×3×3 mesh, with the empty bands raised by HSE06's shift. Tauc's line is fitted where α is 30,000 to 200,000 per cm, and no gap is given where it ends well below the cells' lowest transitions. The index is at 633 nm, from our DFT code's ε∞, with that spectrum's dispersion.", "check_against_measurements": {"summary": "Against measurements on dense films and bulk glasses of oxides and oxynitrides, this method's mean error, and its root-mean-square error in a change, were: density 1% low and 5% (45 cases); Young's modulus 18% low and 21% (29 cases); index 1% high and 3% (34 cases); dielectric constant κ 3% low and 37% (76 cases); Tauc gap 13% low and 23% (31 cases, and 1 with no value). Over amorphous materials of all sorts, they were 1% high and 2% for 50 bond lengths, and 1% high and 13% for 53 coordination numbers. No formation energy or thermal conductivity was compared. Those cases had ε∞ from VASP's finite field at one k-point, so the index and κ with our DFT code's ε∞ haven't been compared with measurements.", "properties": {"density": {"bar": "met", "least_change_taken_as_resolved": "12%"}, "Young's modulus": {"bar": "missed, with an error in a change of 21% (23% among films), against a bar of 11% and 64% for predicting no change", "least_change_taken_as_resolved": "26%"}, "refractive index": {"bar": "missed, with an error in a change of 4.1% among films, against a bar of 3.5% and 19% for predicting no change", "least_change_taken_as_resolved": "7%"}, "dielectric constant κ": {"bar": "missed, with an error in a change of 37% (45% among films), against a bar of 15% and 90% for predicting no change", "least_change_taken_as_resolved": "57%"}, "mean bond length": {"bar": "missed, with an error in a change of 2.7% among films, against a bar of 2% and 22% for predicting no change", "least_change_taken_as_resolved": "4%"}, "mean coordination number": {"bar": "missed, with an error in a change of 13% (15% among films), against a bar of 10% and 69% for predicting no change", "least_change_taken_as_resolved": "17%"}}}, "atoms_in_the_cell": {"Ga": 2, "In": 34, "O": 62, "Sn": 4}, "density_g_per_cm3": 6.808, "youngs_modulus_gpa": 111.499, "mean_coordination": 5.625, "mean_bond_length_angstrom": 2.136, "formation_energy_ev_per_atom": -1.794, "static_dielectric_constant": 15.618, "refractive_index": 2.182, "bulk_modulus_gpa": 114.982, "shear_modulus_gpa": 41.655, "electronic_dielectric_constant": 4.464, "hse06_gap_between_levels_at_gamma_ev": 2.263, "failures": [], "structure_from_the_learned_potential": {"cubic_cell_side_angstrom": 11.055, "positions_angstrom": {"Ga": [[4.98, 6.372, 8.831], [3.493, 0.789, 9.842]], "In": [[6.518, 1.504, 9.1], [0.584, 2.654, 9.384], [10.032, 0.042, 5.315], [5.552, 1.123, 1.149], [5.931, 9.605, 7.551], [3.966, 2.343, 4.646], [9.645, 10.847, 8.278], [7.809, 6.843, 1.495], [7.994, 9.633, 10.837], [2.123, 5.653, 10.242], [8.933, 5.61, 4.67], [10.605, 4.75, 1.383], [10.994, 5.269, 7.35], [0.092, 8.064, 5.57], [3.833, 8.91, 10.114], [4.936, 9.226, 1.859], [8.504, 7.946, 7.536], [5.152, 4.122, 10.988], [2.151, 10.925, 7.15], [0.583, 10.783, 10.755], [8.785, 2.948, 6.789], [10.008, 9.593, 2.383], [2.16, 3.099, 1.344], [7.253, 8.584, 4.507], [8.814, 1.742, 0.472], [1.803, 8.016, 2.135], [2.858, 7.484, 7.054], [8.136, 4.839, 9.413], [7.147, 0.751, 4.075], [4.427, 6.108, 2.609], [2.101, 4.977, 4.534], [10.297, 2.731, 3.615], [1.953, 0.132, 3.143], [4.382, 9.806, 4.763]], "O": [[6.303, 10.395, 5.479], [2.968, 1.891, 2.796], [3.371, 4.877, 0.955], [4.551, 5.963, 7.02], [3.644, 7.802, 0.935], [10.32, 1.151, 9.802], [9.613, 9.409, 6.457], [10.191, 4.086, 5.529], [6.836, 7.884, 6.414], [9.505, 10.831, 0.821], [2.625, 6.638, 3.432], [3.836, 4.57, 9.26], [0.926, 4.072, 10.942], [8.592, 10.178, 3.857], [7.388, 4.506, 7.189], [0.732, 6.734, 0.725], [8.865, 1.771, 4.982], [1.407, 6.285, 6.061], [4.033, 9.153, 6.692], [2.404, 3.31, 5.752], [8.091, 1.243, 7.734], [5.015, 0.154, 8.562], [7.518, 3.046, 10.316], [10.421, 2.609, 1.473], [10.531, 9.308, 9.647], [2.373, 10.297, 9.359], [7.661, 1.933, 2.304], [5.504, 8.183, 9.086], [5.393, 8.058, 3.615], [4.303, 4.65, 4.336], [5.314, 3.081, 1.759], [4.933, 2.995, 6.811], [5.545, 10.992, 2.892], [6.928, 5.122, 4.49], [8.932, 4.379, 2.931], [4.786, 2.105, 10.345], [7.1, 0.476, 10.895], [8.542, 7.296, 3.461], [9.831, 3.846, 8.458], [9.731, 6.678, 6.299], [9.33, 8.214, 0.834], [6.208, 5.566, 9.93], [0.095, 0.634, 7.014], [1.018, 9.95, 1.531], [2.57, 1.663, 8.316], [3.109, 9.505, 3.156], [0.069, 0.72, 3.708], [1.938, 1.495, 10.918], [6.283, 5.454, 1.824], [6.685, 8.53, 0.948], [1.455, 9.008, 6.709], [4.24, 10.627, 0.306], [3.17, 7.125, 9.124], [0.496, 6.486, 9.026], [1.448, 4.142, 8.231], [8.774, 6.863, 9.18], [0.229, 8.498, 3.601], [6.068, 2.553, 4.457], [7.888, 9.683, 8.714], [0.894, 4.125, 2.996], [9.134, 5.625, 0.261], [3.083, 0.434, 5.225]], "Sn": [[10.369, 7.354, 10.361], [3.202, 3.46, 7.653], [6.856, 3.73, 2.908], [5.725, 4.666, 5.985]]}}, "structure_relaxed_by_dft": {"cubic_cell_side_angstrom": 11.036, "positions_angstrom": {"Ga": [[4.973, 6.361, 8.821], [3.466, 0.789, 9.842]], "In": [[6.466, 1.523, 9.063], [0.579, 2.659, 9.369], [10.038, 0.041, 5.287], [5.536, 1.113, 1.154], [5.909, 9.593, 7.537], [3.963, 2.33, 4.633], [9.611, 10.841, 8.25], [7.796, 6.819, 1.48], [7.958, 9.617, 10.8], [2.133, 5.655, 10.234], [8.941, 5.608, 4.653], [10.599, 4.738, 1.365], [10.985, 5.261, 7.339], [0.089, 8.05, 5.566], [3.816, 8.898, 10.095], [4.921, 9.196, 1.86], [8.484, 7.941, 7.519], [5.191, 4.122, 10.978], [2.148, 10.914, 7.141], [0.564, 10.763, 10.728], [8.791, 2.943, 6.775], [9.971, 9.565, 2.37], [2.196, 3.099, 1.335], [7.238, 8.55, 4.504], [8.781, 1.739, 0.455], [1.792, 7.996, 2.13], [2.844, 7.472, 7.041], [8.119, 4.837, 9.389], [7.141, 0.739, 4.082], [4.421, 6.092, 2.61], [2.096, 4.953, 4.53], [10.269, 2.719, 3.579], [1.952, 0.125, 3.104], [4.371, 9.793, 4.753]], "O": [[6.294, 10.364, 5.481], [3.0, 1.866, 2.771], [3.395, 4.87, 0.956], [4.537, 5.958, 6.998], [3.626, 7.774, 0.922], [10.288, 1.156, 9.778], [9.592, 9.404, 6.441], [10.194, 4.086, 5.516], [6.811, 7.83, 6.4], [9.467, 10.811, 0.817], [2.601, 6.607, 3.416], [3.868, 4.575, 9.252], [0.949, 4.067, 10.921], [8.576, 10.154, 3.854], [7.379, 4.488, 7.206], [0.727, 6.723, 0.721], [8.86, 1.769, 4.974], [1.403, 6.276, 6.042], [4.018, 9.133, 6.677], [2.419, 3.298, 5.758], [8.065, 1.259, 7.729], [4.965, 0.162, 8.535], [7.453, 3.065, 10.307], [10.396, 2.601, 1.44], [10.489, 9.292, 9.613], [2.343, 10.271, 9.348], [7.667, 1.923, 2.314], [5.493, 8.184, 9.072], [5.383, 8.009, 3.609], [4.311, 4.636, 4.333], [5.31, 3.07, 1.777], [4.955, 2.982, 6.839], [5.536, 10.963, 2.902], [6.946, 5.093, 4.503], [8.925, 4.376, 2.917], [4.752, 2.112, 10.342], [7.068, 0.483, 10.853], [8.542, 7.285, 3.444], [9.825, 3.837, 8.453], [9.711, 6.669, 6.296], [9.305, 8.195, 0.825], [6.224, 5.607, 9.945], [0.089, 0.659, 6.998], [1.008, 9.919, 1.513], [2.542, 1.672, 8.311], [3.104, 9.475, 3.144], [0.083, 0.73, 3.684], [1.923, 1.481, 10.923], [6.281, 5.434, 1.833], [6.669, 8.517, 0.954], [1.437, 9.004, 6.712], [4.231, 10.604, 0.311], [3.155, 7.121, 9.104], [0.5, 6.487, 9.005], [1.468, 4.165, 8.232], [8.754, 6.857, 9.162], [0.238, 8.514, 3.607], [6.068, 2.537, 4.469], [7.85, 9.68, 8.681], [0.907, 4.09, 2.98], [9.12, 5.599, 0.245], [3.066, 0.43, 5.21]], "Sn": [[10.346, 7.345, 10.334], [3.212, 3.458, 7.656], [6.854, 3.717, 2.918], [5.726, 4.658, 5.989]]}}, "run_times": ["r²SCAN response to a field in our DFT code, 4 runs (102 atoms): 28 to 36 s each on one H100."]}